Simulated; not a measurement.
{"conductor": "RuAl (CsCl type)", "grain_boundary": "asymmetric 33.6° boundary (-2 -13 5)/(-3 -3 2) (Σ33)", "series": ["Asymmetric high-angle grain boundaries in RuAl (CsCl type)", "The asymmetric 33.6° boundary (-2 -13 5)/(-3 -3 2) (Σ33) in cubic conductors"], "method_of_the_energies": "Plane-wave PAW DFT in our DFT code, at 0 K, without vibrations or spin–orbit coupling. The periodic cell has 312 atoms, and two boundaries about 17 Å apart, which an inversion makes alike. r²SCAN relaxed its atoms (to 0.015 eV/Å, on a coarser mesh, and without the program's test for saddles) and its third vector. The energies are single points on a mesh of 16 k-points in the whole zone, in a single layer along the normal, with a Gaussian smearing of 0.15 eV extrapolated to none, and with the search for lower electronic states on. Those in PBEsol and RPBE are on r²SCAN's structures, scaled evenly to each method's own bulk volume. The plane waves fade out smoothly around 450 eV in r²SCAN, 450 eV in PBEsol and 450 eV in RPBE. The boundary's energy is the excess over the perfect crystal, on the same k-points in the plane, so that much of their error cancels.", "method_of_the_resistance": "Landauer transmission at zero bias between two semi-infinite perfect crystals, from plane-wave PAW DFT in our DFT code, in r²SCAN, PBEsol and LAK (the meta-GGA of Lebeda, Aschebrock and Kümmel), all on one structure. The junction's potential comes from a slab of 442 atoms, with about 15 Å or more of each crystal, k-points that span 38 Å or more, a Gaussian smearing of 0.1 eV and no search for lower electronic states. Each crystal's potential comes from a bulk run of its own. The plane waves fade out smoothly around 450 eV in r²SCAN, 360 eV in PBEsol and 570 eV in LAK. The conductance per area, G, is averaged over the electrons' energies at 300 K, with the atoms at rest, and is summed over 42 inequivalent k-points in r²SCAN, on a fixed mesh of 10×8. With G₁ and G₂ the perfect crystals' ballistic conductances, the specific resistance is 1/G − (1/G₁ + 1/G₂)/2, a formula that takes the arriving electrons' directions to be randomised. 1 fΩ m² is 10⁻¹⁵ Ω m². The junction is one boundary of the periodic cell, cut midway to the next on each side, and not relaxed again. The program's second, refined self-consistent run was left out.", "structure_found_by": "Learned potentials only proposed the structures. 4 independent searches, and one more from their best, made 7,718 trials on the learned NEP89 and PET-MAD-XS, many with annealing, that varied the grains' slide and the boundary's number of atoms, and exchanged unlike atoms, at the crystal's own composition. The learned PET-MAD ranked the best, and another learned potential annealed the lowest again. r²SCAN relaxed 16 candidates, and this is the lowest that ended soundly, as the relaxation's mesh ranked them. No larger repeat was tried, and the search kept the boundary to a layer about 10 Å thick.", "tests": "These tests began from our usual meshes, which have a single layer of k-points along the normal. We tested one randomly drawn high-angle boundary in each of nine conductors, in r²SCAN. Grains about 1.7 times as thick changed the energy by at most 3%. Outside MoSi2, they changed the resistance by 4% in Cu and by under 2% in the rest. In six, 18 Å of each crystal in place of 11, and a finer sum over k-points, each changed the resistance by under 1%. MoSi2's changed by 7% with a longer slab and by 2% with a finer sum. Searches twice as long, from other seeds, changed the energy by at most 1.9% for eight boundaries in elemental metals and eight in compounds, but two of their resistances by 5 and 9%. For one boundary each in CoAl, RhAl, IrAl, NiSi and NiSi2, 22 Å of each crystal in place of 15 changed the resistance by at most 0.4%, though a crystal's potential had strayed by up to 0.5 eV. On 15 ordered grain boundaries in 11 conductors, 25 Å of each crystal in the slab changed the resistance by at most 0.5%. As a second code, SIESTA with TBtrans repeated 21 of our smaller general boundaries and faults in PBEsol, on the same structures and by the same formula. Of those, 9 had guests, and all were drawn at random. Our DFT code's whole resistance differed from SIESTA's by a median 0.9%, and by at most 19%.", "lab_check": "We found no usable measurement of the resistance of a boundary or fault in such a compound. On elemental metals' clean boundaries this method missed its lab check, as in earlier studies, since real polycrystals resisted up to several times as much. These energies haven't been compared with measurements.", "geometry": {"chosen": "At random, from the boundaries with unlike planes on the two sides that fit a small periodic cell, are turned by over 15° and lie over 10° from a symmetric one, leaving out those near Σ3 to Σ11. It stands for a general boundary, but isn't a draw from a real film's.", "lower grain": {"plane": "(-2 -13 5)", "along_x": "[-1 -1 -3]"}, "upper grain": {"plane": "(-3 -3 2)", "along_x": "[-1 -1 -3]"}, "disorientation_deg": 33.6, "that_smallest_equivalent_rotation's_axis_from_the_boundary's_normal_deg": 90, "sigma": 33, "largest_strain_of_either_grain_in_the_plane_percent": 0.0, "r²SCAN_lattice_constants_A": [2.983, 2.983, 2.983]}, "energy_J_m2": {"r²SCAN": 1.67, "PBEsol": 1.67, "RPBE": 1.49}, "resistance": {"r²SCAN": {"specific_resistance_fOhm_m2": 1.34, "conductance_per_fOhm_m2": 0.4806, "perfect_crystal's_ballistic_conductance_per_fOhm_m2": {"lower grain": 1.33, "upper grain": 1.39}, "percent_of_channels_reflected": {"lower grain": 63.7, "upper grain": 65.3}, "percent_that_must_reflect_for_want_of_a_channel_at_the_same_wavevector_of_this_cell": {"lower grain": 2.0, "upper grain": 6.0}, "change_in_the_resistance_on_every_other_k_point_percent": -0.3}, "PBEsol": {"specific_resistance_fOhm_m2": 1.26, "conductance_per_fOhm_m2": 0.4997, "perfect_crystal's_ballistic_conductance_per_fOhm_m2": {"lower grain": 1.33, "upper grain": 1.39}, "percent_of_channels_reflected": {"lower grain": 62.4, "upper grain": 63.9}, "percent_that_must_reflect_for_want_of_a_channel_at_the_same_wavevector_of_this_cell": {"lower grain": 2.0, "upper grain": 6.0}, "change_in_the_resistance_on_every_other_k_point_percent": -0.2}, "LAK": {"specific_resistance_fOhm_m2": 1.43, "conductance_per_fOhm_m2": 0.4602, "perfect_crystal's_ballistic_conductance_per_fOhm_m2": {"lower grain": 1.32, "upper grain": 1.38}, "percent_of_channels_reflected": {"lower grain": 65.1, "upper grain": 66.7}, "percent_that_must_reflect_for_want_of_a_channel_at_the_same_wavevector_of_this_cell": {"lower grain": 2.0, "upper grain": 7.0}, "change_in_the_resistance_on_every_other_k_point_percent": -0.2}}, "its_range_across_methods_as_percent_of_their_mean": 12.5, "resistivity_that_one_such_boundary_across_a_line_every_10_nm_would_add_uOhm_cm": {"r²SCAN": 13.4, "PBEsol": 12.6, "LAK": 14.3}, "resistance_over_that_of_a_wall_that_scatters_every_electron_at_random": {"r²SCAN": 1.8, "PBEsol": 1.7, "LAK": 1.9}, "copper_by_the_same_methods": {"of": "the same boundary", "specific_resistance_fOhm_m2": {"r²SCAN": 0.208, "PBEsol": 0.207, "LAK": 0.214}, "this_one's_over_that": {"r²SCAN": 6.4, "PBEsol": 6.1, "LAK": 6.7}}, "another_form_of_this_boundary": {"about": "In r²SCAN, the next form, as the relaxation's mesh ranked them.", "energy_J_m2": 1.68, "specific_resistance_fOhm_m2": 1.45}, "the_boundary": {"about": "In r²SCAN, against the perfect crystal with as many atoms. An atom is disturbed if its dozen or so nearest neighbours lie, as a root mean square, over 0.26 Å from their places on either side, where one of the wrong element counts as missing.", "repeat's_area_A2": 125.2, "excess_volume_A3_per_A2": 0.28, "disturbed_atoms_per_nm2": 39.9, "thickness_of_their_layer_A": 6.3, "change_in_pairs_within_2.78_A_per_nm2": {"Al–Al": 12.8, "Al–Ru": -33.5, "Ru–Ru": 12.0}, "shortest_distances_A": {"Al–Al": {"here": 2.53, "in_the_bulk": 2.98}, "Al–Ru": {"here": 2.38, "in_the_bulk": 2.58}, "Ru–Ru": {"here": 2.37, "in_the_bulk": 2.98}}, "roomiest_hole's_distance_to_its_atoms_A": {"here": 2.04, "in_the_bulk": 1.67}}, "structure": {"repeat_in_the_plane_A": [[9.8936, 0.0, 0.0], [0.0, 12.6559, 0.0]], "lower_crystal": {"fills_the_heights_below_A": 0.0, "vectors_A": [[-9.8936, 0.0, 0.0], [0.0, -12.6559, 0.0], [-4.4971, 4.9217, 0.212]], "atoms_A": [["Ru", 2.249, 3.867, -0.106], ["Al", 0.0, 4.57, -1.166]]}, "atoms_between_A": [["Ru", 7.647, 8.785, 0.1], ["Al", 2.696, 8.79, 0.11], ["Al", 8.103, 1.062, 0.325], ["Ru", 3.146, 1.042, 0.333], ["Ru", 8.545, 5.975, 0.527], ["Al", 3.597, 5.974, 0.534], ["Ru", 4.046, 10.908, 0.731], ["Al", 8.99, 10.897, 0.735], ["Ru", 9.452, 3.172, 0.953], ["Al", 4.498, 3.16, 0.956], ["Ru", 4.949, 8.086, 1.169], ["Al", -0.001, 8.079, 1.177], ["Ru", 0.457, 0.347, 1.381], ["Al", 5.398, 0.349, 1.395], ["Ru", 5.849, 5.276, 1.584], ["Al", 0.898, 5.284, 1.594], ["Al", 6.302, 10.217, 1.77], ["Ru", 1.343, 10.201, 1.794], ["Ru", 6.749, 2.464, 2.016], ["Al", 1.796, 2.459, 2.028], ["Ru", 2.253, 7.376, 2.229], ["Al", 7.204, 7.374, 2.229], ["Ru", 7.659, 12.31, 2.434], ["Al", 2.704, 12.295, 2.459], ["Al", 8.098, 4.569, 2.648], ["Ru", 3.147, 4.567, 2.655], ["Al", 3.577, 9.517, 2.842], ["Ru", 8.54, 9.493, 2.858], ["Al", 9.006, 1.773, 3.063], ["Ru", 4.048, 1.763, 3.085], ["Al", 4.502, 6.657, 3.291], ["Ru", 9.441, 6.672, 3.309], ["Al", 0.007, 11.59, 3.505], ["Ru", 4.953, 11.591, 3.509], ["Al", 5.4, 3.879, 3.699], ["Ru", 0.451, 3.889, 3.714], ["Ru", 5.838, 8.825, 3.866], ["Al", 0.884, 8.798, 3.896], ["Al", 6.308, 1.047, 4.118], ["Ru", 1.358, 1.041, 4.147], ["Ru", 6.757, 5.959, 4.356], ["Al", 1.804, 5.937, 4.372], ["Al", 7.227, 10.888, 4.545], ["Ru", 2.236, 10.898, 4.594], ["Al", 2.675, 3.178, 4.777], ["Ru", 7.648, 3.168, 4.783], ["Ru", 3.121, 8.094, 4.924], ["Al", 8.049, 8.1, 4.978], ["Ru", 8.566, 0.364, 5.172], ["Al", 3.593, 0.325, 5.203], ["Al", 8.957, 5.243, 5.457], ["Ru", 4.05, 5.237, 5.457], ["Ru", 9.46, 10.174, 5.641], ["Al", 4.461, 10.163, 5.642], ["Al", -0.009, 2.484, 5.765], ["Ru", 4.949, 2.453, 5.799], ["Al", 5.391, 7.426, 5.861], ["Ru", 0.39, 7.367, 6.018], ["Ru", 5.871, 12.254, 6.222], ["Al", 0.874, 12.292, 6.313], ["Al", 6.33, 4.503, 6.483], ["Ru", 1.349, 4.489, 6.664], ["Al", 1.793, 9.441, 6.67], ["Ru", 6.712, 9.516, 6.725], ["Al", 7.139, 1.751, 6.836], ["Ru", 2.175, 1.765, 6.873], ["Al", 2.578, 6.765, 6.919], ["Al", 8.178, 11.59, 7.189], ["Ru", 7.467, 6.749, 7.19], ["Ru", 3.122, 11.57, 7.397], ["Al", 3.682, 3.649, 7.556], ["Ru", 8.627, 3.743, 7.699], ["Al", 9.118, 8.721, 7.715], ["Al", 4.528, 1.038, 7.74], ["Ru", 4.147, 8.568, 7.758], ["Ru", 9.362, 1.23, 7.94], ["Al", 9.664, 6.028, 7.958], ["Ru", 4.748, 5.994, 7.991], ["Al", 5.335, 11.121, 8.401], ["Ru", 0.387, 10.996, 8.609], ["Ru", 5.889, 2.906, 8.897], ["Al", 2.02, 0.523, 8.977], ["Al", 2.235, 5.233, 9.007], ["Al", 7.13, 5.143, 9.018], ["Ru", 7.175, 0.213, 9.034], ["Ru", 1.279, 7.646, 9.089], ["Ru", 7.391, 9.856, 9.1], ["Al", 2.557, 9.829, 9.122], ["Ru", 1.025, 2.967, 9.225], ["Al", 6.065, 7.647, 9.356], ["Ru", 4.678, 0.708, 10.135], ["Ru", 4.69, 5.025, 10.156], ["Al", 9.657, 4.938, 10.261], ["Al", 9.6, 0.735, 10.305], ["Ru", 4.781, 9.574, 10.316], ["Al", 9.64, 9.316, 10.325], ["Ru", 8.32, 7.138, 10.371], ["Ru", 8.194, 2.892, 10.403], ["Al", 3.293, 2.89, 10.538], ["Al", 3.394, 7.331, 10.597], ["Ru", 8.136, 11.426, 10.884], ["Al", 3.282, 11.499, 11.006], ["Ru", 2.045, 5.127, 11.381], ["Ru", 1.959, 0.898, 11.421], ["Ru", 2.003, 9.351, 11.445], ["Al", 6.906, 0.932, 11.495], ["Al", 6.941, 5.096, 11.545], ["Al", 6.995, 9.206, 11.565], ["Ru", 5.55, 2.976, 11.807], ["Al", 0.62, 7.193, 11.925], ["Ru", 5.565, 7.201, 11.925], ["Al", 0.598, 2.99, 11.94], ["Ru", 5.657, 11.406, 12.038], ["Al", 0.598, 11.428, 12.093], ["Ru", 9.185, 5.091, 12.628], ["Al", 4.247, 0.885, 12.711], ["Ru", 9.169, 0.891, 12.716], ["Al", 4.24, 5.105, 12.718], ["Ru", 9.212, 9.294, 12.73], ["Al", 4.23, 9.321, 12.803], ["Al", 7.79, 2.994, 13.212], ["Ru", 2.861, 3.0, 13.218], ["Al", 7.816, 7.179, 13.237], ["Ru", 2.862, 7.215, 13.24], ["Ru", 2.857, 11.452, 13.399], ["Al", 7.835, 11.417, 13.427], ["Al", 1.529, 5.1, 13.942], ["Ru", 6.472, 5.087, 13.945], ["Ru", 6.473, 0.901, 13.985], ["Al", 1.526, 0.902, 13.998], ["Al", 1.555, 9.315, 14.008], ["Ru", 6.488, 9.291, 14.009], ["Al", 5.095, 2.992, 14.5], ["Al", 5.099, 7.198, 14.524], ["Ru", 0.161, 7.2, 14.531], ["Ru", 0.151, 2.996, 14.533], ["Al", 5.14, 11.429, 14.582], ["Ru", 0.181, 11.428, 14.622], ["Al", 8.727, 5.096, 15.19], ["Ru", 3.771, 5.093, 15.206], ["Ru", 3.785, 0.892, 15.252], ["Al", 8.731, 0.881, 15.271], ["Al", 8.735, 9.317, 15.277], ["Ru", 3.79, 9.322, 15.286], ["Al", 2.412, 7.201, 15.789], ["Al", 2.407, 2.995, 15.793], ["Ru", 7.353, 2.988, 15.808], ["Ru", 7.355, 7.203, 15.812], ["Al", 2.425, 11.436, 15.907], ["Ru", 7.363, 11.432, 15.907], ["Al", 6.018, 5.095, 16.482], ["Ru", 1.069, 5.096, 16.485], ["Ru", 1.09, 9.313, 16.534], ["Ru", 1.088, 0.892, 16.538], ["Al", 6.039, 0.882, 16.542], ["Al", 6.043, 9.316, 16.553]], "upper_crystal": {"fills_the_heights_above_A": 16.813, "vectors_A": [[0.0, 4.2186, 0.0], [-9.8936, 0.0, 0.0], [3.5977, -2.1093, 0.636]], "atoms_A": [["Ru", 8.272, 9.318, 17.767], ["Al", 6.024, 9.318, 16.495]]}}, "notes_on_the_results": {"doubts": ["In r²SCAN another form, within 0.01 J/m² of this one, resists 8% more."]}, "run_times": ["r²SCAN relaxation of the bulk, in our DFT code (2 atoms): 8 s on 16 vCPUs (AMD EPYC).", "search for the boundary's low forms, on the learned potentials NEP89, PET-MAD-XS and PET-MAD, 5 runs: 6,977 to 7,214 s each on 32 vCPUs (AMD EPYC).", "anneals by molecular dynamics, and relaxations with a learned potential, and not DFT, 3 runs (282 to 312 atoms): 617 to 715 s each on one shared H100.", "r²SCAN relaxation of a form of the boundary, in our DFT code, 16 runs (282 to 312 atoms): 12 to 25 s each on one H200.", "r²SCAN single points of the grains' perfect crystals, in our DFT code, 2 runs (2 atoms): 7 to 17 s each on one H200.", "r²SCAN single point of the bicrystal, in our DFT code, 2 runs (312 atoms): 272 to 369 s each on one H200.", "PBEsol relaxation of the bulk, in our DFT code (2 atoms): 6 s on 16 vCPUs (AMD EPYC).", "PBEsol single point of the bicrystal, in our DFT code (312 atoms): 37 s on one H200.", "PBEsol single points of the grains' perfect crystals, in our DFT code (2 atoms): 12 s on one H200.", "RPBE relaxation of the bulk, in our DFT code (2 atoms): 6 s on 16 vCPUs (AMD EPYC).", "RPBE single point of the bicrystal, in our DFT code (312 atoms): 61 s on one H200.", "RPBE single points of the grains' perfect crystals, in our DFT code (2 atoms): 19 s on one H200.", "r²SCAN transmission in our DFT code, 2 runs (442 atoms): 250 to 278 s each on one H200.", "PBEsol transmission in our DFT code (442 atoms): 248 s on one H200.", "LAK transmission in our DFT code (442 atoms): 369 s on one H200."]}